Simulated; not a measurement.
{"formula": "Sr12Au6In", "space_group": "Im-3", "property": "electric field gradients and quadrupole couplings", "method": {"name": "r²SCAN", "program": "dft", "known_error": "These runs use's own PAW data, which differ from the ground state's."}, "notes": ["The gradients are for atoms at rest. Vzz is the tensor's principal value of largest size. A coupling is the size of eQVzz/h, for the isotope's tabulated quadrupole moment Q (Stone, IAEA, INDC(NDS)-0833, 2021).", "Spin–orbit coupling is left out, which can move the gradients at and beside Au and In. In our tests it moved some heavy elements' by next to nothing, and Bi's in Bi₂Se₃ by over half."], "caution": "Some of these results are doubtful; see the notes after them.", "values": {"sites": {"Sr": {"Vzz_1e21_V_per_m2": 2.98, "asymmetry": 0.85, "isotope": "87Sr", "quadrupole_coupling_size_MHz": 22.0, "highest_NQR_line_MHz": 3.44}, "Au": {"Vzz_1e21_V_per_m2": 17.9, "asymmetry": 0.28, "Vzz_axis": "along ⟨100⟩", "isotope": "197Au", "quadrupole_coupling_size_MHz": 237, "highest_NQR_line_MHz": 120}, "In": {"Vzz_1e21_V_per_m2": 0.0}}}, "structure": {"cell": {"a": 11.135}, "sites": [["Sr", "24g", 0, 0.1778, 0.3025], ["Au", "12e", 0.1271, 0, 0.5], ["In", "2a", 0, 0, 0]], "relaxed_in": "r²SCAN", "starting_structure": "a calculated one from the Alexandria database"}, "ground_state": {"method": "r²SCAN", "program": "dft", "energy_above_hull_meV_per_atom": 58, "magnetic_order": "none"}, "notes_on_the_results": {"notes": ["By Löwdin's projections in the DFT code, Au's d orbitals hold 9.70 electrons, and dxy + dx²−y² − (dxz + dyz)/2 − dz² is 0.00, with z along the axis of Vzz. These counts move charge from anions to cations, so they compare only between sites with like neighbours, and to about 0.03 electron. A positive imbalance makes Vzz more positive, but uneven p orbitals, which aren't counted, often outweigh it.", "The gradient at Au is less sure than the known error says. Those of linear gold(I) were 11 to 38% too small, and those of square-planar gold(III) up to 1.9 mm/s off, most of all where the measured one is near zero.", "At Sr, a coarser mesh of k-points may change the gradient by up to a quarter, or by 0.04 × 10²¹ V/m² where it is small.", "Where the asymmetry is near 1, Vzz's sign and axis say little."]}, "run_times": {"this_property": ["r²SCAN single point with electric field gradients (19 atoms, 256 k-points): 43 s on 4 vCPUs (Intel Xeon).", "r²SCAN single point with electric field gradients on a coarser k-mesh as a check (19 atoms, 5×5×5 k-mesh): 49 s on 4 vCPUs (Intel Xeon).", "r²SCAN single point (19 atoms, 5×5×5 k-mesh): 43 s on 4 vCPUs (Intel Xeon).", "Together these used 9.0 vCPU-minutes."]}}